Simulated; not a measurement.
{"formula": "K2Mn(SeO3)2", "space_group": "R-3m", "property": "altermagnetism and spin splitting", "method": {"name": "r²SCAN+U (U = 1.7 eV on Mn)", "program": "dft", "known_error": "Its classing of a given order agreed with a second analysis for all 137 antiferromagnets in our tests, so it is as sure as the calculated order and structure."}, "notes": ["These values belong to the calculated collinear order, which may well not be the real one, and another order would have others.", "The remaining notes are on the crystal's structure and ground state.", "In our tests on oxides of divalent Mn or Ni, the gap in r²SCAN with a U was mostly too narrow, by up to 1.8 eV.", "r²SCAN+U can choose the wrong magnetic order, or give one to a crystal that really has none."], "values": {"is_altermagnet": false, "largest_spin_moment_within_a_sphere_μB": 4.31}, "structure": {"cell": {"a": 5.619, "c": 18.651}, "sites": [["K", "6c", 0, 0, 0.1951], ["Mn", "3a", 0, 0, 0], ["Se", "6c", 0, 0, 0.3721], ["O", "18h", 0.1588, 0.8412, 0.59]], "relaxed_in": "r²SCAN+U (U = 1.7 eV on Mn)", "starting_structure": "a measured one from the Crystallography Open Database"}, "ground_state": {"method": "r²SCAN+U", "program": "dft", "energy_above_hull_meV_per_atom": 0, "magnetic_order": "antiferromagnetic"}, "notes_on_the_results": {"notes": ["In the calculated order, spins are opposed in 2/3 of the Mn–Mn pairs at 5.62 Å and in 2/3 at 7.01 Å. The real crystal's pattern can be another.", "It isn't an altermagnet, since a translation takes one spin's atoms to the other's, which makes the two spins' bands the same at every k-point. None of the orders that were searched is one."]}}